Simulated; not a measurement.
{"formula": "Ce12Re5C15", "space_group": "P-62m", "property": "relaxed structure and formation energy", "method": {"name": "r²SCAN", "program": "dft", "known_error": "On alloys and other crystals with few anions or none in our tests, it missed measured formation enthalpies by 0.05 eV per atom and volumes by 1.5% on average. Its competing phases and elements may have used any of our builds. Put on one zero, their energies agreed within 0.13 meV per atom in nine of ten, but about one magnetic run in fifty ended in another state."}, "notes": ["A learned potential took the relaxation's first steps, and DFT finished it. No distortion of lower symmetry was looked for, except any that an order of spins or orbitals brings, so the crystal may be unstable against one.", "The values with spin–orbit coupling rest on a further run, with no atom moved and the spins started along c. All the others leave it out.", "The hull is built from a list of measured and predicted phases of these elements, in the same method. Most of those were relaxed by a learned potential and then loosely by DFT, which in a few left the potential's cell as it was.", "In our tests the cohesive energies of 22 transition metals missed by 0.4 eV per atom on average, and a compound carries its elements' errors in proportion.", "The states at the Fermi level are averaged over about 0.1 eV.", "A label such as Ce1 counts that element's sites, in the structure's order.", "Our list of phases has no other structure of this formula, so none was compared.", "r²SCAN leaves the 4f electron of trivalent Ce at the Fermi level, which can make an insulator a metal. A partly filled 4f shell has several states in r²SCAN, and a calculation can end in one that is up to 0.1 eV per atom above the lowest.", "r²SCAN can give a metal moments that are too large, or that the real one lacks, and can choose the wrong order.", "The moment on Ce is the spin alone, without the orbital moment, which opposes the spin and is usually larger."], "caution": "Some of these results are doubtful; see the notes after them.", "structure": {"cell": {"a": 10.914, "c": 5.286}, "sites": [["Ce", "3f", 0.2077, 0, 0], ["Ce", "3f", 0.5791, 0, 0], ["Ce", "6k", 0.1872, 0.4606, 0.5], ["Re", "2c", "1/3", "2/3", 0], ["Re", "3g", 0.8502, 0, 0.5], ["C", "3g", 0.2123, 0, 0.5], ["C", "3g", 0.55, 0, 0.5], ["C", "3g", 0.6739, 0, 0.5], ["C", "6j", 0.1862, 0.4716, 0]], "relaxed_in": "r²SCAN", "before_relaxation": {"source": "a calculated one from the Materials Project", "space_group": "P-62m", "cell": {"a": 10.845, "c": 5.214}, "sites": [["Ce", "3f", 0.209, 0, 0], ["Ce", "3f", 0.5734, 0, 0], ["Ce", "6k", 0.1899, 0.4629, 0.5], ["Re", "2c", "1/3", "2/3", 0], ["Re", "3g", 0.8492, 0, 0.5], ["C", "3g", 0.2153, 0, 0.5], ["C", "3g", 0.5465, 0, 0.5], ["C", "3g", 0.6714, 0, 0.5], ["C", "6j", 0.1847, 0.4652, 0]]}}, "values": {"formation_energy_eV_per_atom": -0.4, "energy_above_hull_meV_per_atom": 0, "cohesive_energy_eV_per_atom": 6.64, "band_gap_eV": 0.0, "states_at_fermi_level_per_eV_per_atom": 0.68, "unenhanced_sommerfeld_coefficient_mJ_per_K2_per_mol_of_atoms": 1.59, "density_g_per_cm3": 8.5, "volume_Å3_per_atom": 17.04, "magnetic_order": "ferromagnetic", "kind_of_order_is_decided_in_this_method": false, "net_moment_μB_per_formula_unit": 10.48, "formation_energy_with_spin_orbit_eV_per_atom": -0.396, "band_gap_with_spin_orbit_eV": 0.0, "states_at_fermi_level_with_spin_orbit_per_eV_per_atom": 0.87, "dimensions_of_bonding": 3, "is_polar": false, "nearest_neighbours_Å": {"C–C": 1.35, "Re–C": 1.92, "Ce–C": 2.45}, "neighbours": {"Ce1": "4 C (2 at 2.56 and 2 at 2.64 Å), 4 Re at 3.33 Å and 9 Ce at 3.62 to 4.05 Å", "Ce2": "8 C at 2.66 to 2.88 Å, 2 Re at 3.27 Å and 11 Ce at 3.84 to 4.05 Å [2 more Re at 3.97 Å]", "Ce3": "6 C at 2.45 to 2.93 Å, 3 Re (1 at 3.21 and 2 at 3.32 Å) and 9 Ce at 3.47 to 3.93 Å", "Re1": "3 C at 1.92 Å and 9 Ce (3 at 3.27 and 6 at 3.32 Å)", "Re2": "3 C (1 at 1.92 and 2 at 2.06 Å), 2 Re at 2.83 Å and 6 Ce (2 at 3.21 and 4 at 3.33 Å)", "C1": "2 Re at 2.06 Å (87° apart) and 4 Ce (2 at 2.45 and 2 at 2.64 Å)", "C2": "1 C at 1.35 Å and 6 Ce (2 at 2.66, 2 at 2.67 and 2 at 2.93 Å)", "C3": "1 C at 1.35 Å, 1 Re at 1.92 Å (C–C–Re 180°) and 4 Ce (2 at 2.58 and 2 at 2.84 Å)", "C4": "1 Re at 1.92 Å and 5 Ce at 2.56 to 2.88 Å"}, "lowest_mixture_of_other_formulas": [{"formula": "Ce2ReC2", "space_group": "Pnma", "share_of_atoms": 0.469, "formation_energy_eV_per_atom": -0.392, "structure_is_from": "the Materials Project"}, {"formula": "Ce2C3", "space_group": "I-43d", "share_of_atoms": 0.312, "formation_energy_eV_per_atom": -0.37, "structure_is_from": "the Materials Project"}, {"formula": "Ce2Re2C3", "space_group": "C2/m", "share_of_atoms": 0.219, "formation_energy_eV_per_atom": -0.362, "structure_is_by_analogy": true}], "energy_above_that_mixture_meV_per_atom": -21}, "notes_on_the_results": {"notes": ["Through its 4 C, Ce1 shares edges with 5 Ce, and corners with 4 Ce (Ce–C–Ce 94 to 178°) and 6 Re. Through its 8 C, Ce2 shares faces with 4 Ce, edges with 7 Ce and 2 Re, and corners with 6 Ce and 2 Re. Through its 6 C, Ce3 shares faces with 2 Ce, edges with 6 Ce and 1 Re, and corners with 6 Ce (Ce–C–Ce 77 to 175°) and 3 Re. Through its 3 C, Re1 shares edges with 3 Ce, and corners with 9 Ce. Through its 3 C, Re2 shares edges with 2 Ce, and corners with 8 Ce and 2 Re (Re–C–Re 87°).", "The formation energy is relative to fcc Ce, hcp Re and graphite.", "The relaxed crystal is itself among the listed phases, one from the Materials Project, and the Materials Project or the COD lists a sample in its space group.", "The magnetic order is undecided, since the lowest states are too close to rank with confidence.", "Spin–orbit coupling's change in the states at the Fermi level is so large that it may come from a sharp peak in the density of states, and is then unreliable."]}, "run_times": {"relaxation_and_ground_state": ["The learned potential PET-MAD, first guess at the structure, which DFT may not use (32 atoms): 9 s on 4 vCPUs (AMD EPYC).", "r²SCAN single point, 3 runs: from 17 s (32 atoms, 128 k-points, light settings) to 2.3 min (64 atoms, 4×4×4 k-mesh, spin-polarised, light settings) on 16 vCPUs (AMD EPYC), summing to 3.2 min.", "r²SCAN relaxation, 5 runs (spin-polarised): from 12 min (32 atoms, 250 k-points, 2 steps) to 3.2 h (64 atoms, 5×5×5 k-mesh, 9 steps) on 16 vCPUs (AMD EPYC), summing to 4.5 h.", "r²SCAN relaxation, 2 runs (spin-polarised): 49 min (32 atoms, 250 k-points, 7 steps) and 2.3 h (64 atoms, 4×4×4 k-mesh, 12 steps) on 32 vCPUs (AMD EPYC).", "r²SCAN single point, 46 runs (spin-polarised): from 4.7 min (32 atoms, 128 k-points, light settings) to 39 min (32 atoms, 250 k-points) on 16 vCPUs (AMD EPYC), summing to 13 h.", "r²SCAN single point, 18 runs (spin-polarised): from 8.9 min (32 atoms, 128 k-points, light settings) to 86 min (64 atoms, 5×5×5 k-mesh) on 32 vCPUs, summing to 7.1 h.", "r²SCAN single point, with its SCF unconverged, 11 runs (spin-polarised): from 7.8 min (32 atoms, 128 k-points, light settings) to 61 min (64 atoms, 5×5×5 k-mesh) on 16 vCPUs (AMD EPYC), summing to 3.9 h.", "r²SCAN relaxation, with its SCF unconverged (64 atoms, 4×4×4 k-mesh, spin-polarised): 17 min on 16 vCPUs (AMD EPYC).", "r²SCAN single point with band energies (32 atoms, 250 k-points, bands at 61 k-points, spin-polarised): 23 min on 16 vCPUs (AMD EPYC).", "r²SCAN single point with density of states (32 atoms, 54 k-points, 432-point k-mesh for the density of states, spin-polarised): 8.4 min on 16 vCPUs (AMD EPYC).", "r²SCAN+SOC single point with density of states (32 atoms, 54 k-points, 432-point k-mesh for the density of states): 4.2 min on 16 vCPUs (AMD EPYC).", "Together these used 677 vCPU-hours."]}}